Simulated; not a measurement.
{"formula": "C6H5N3", "space_group": "P2_1/m", "property": "relaxed structure and formation energy", "method": {"name": "r²SCAN+rVV10", "program": "dft", "known_error": "On molecular and organic crystals with hydrogen in our tests, none with a Hubbard U, it put 14 formation energies 0.1 eV per atom below their measured enthalpies, and made volumes 5% too small, on average. Its competing phases and elements may have used any of our builds. Put on one zero, their energies agreed within 0.13 meV per atom in nine of ten, but about one magnetic run in fifty ended in another state."}, "notes": ["The hull is built from a list of measured and predicted phases of these elements, in the same method. Most of those were relaxed by a learned potential and then loosely by DFT, which in a few left the potential's cell as it was.", "The formation energy leaves out zero-point energy, which matters with so much hydrogen, and in our tests those of compounds rich in N–H bonds lay 0.06 to 0.19 eV per atom below their measured enthalpies.", "The cohesive energy is relative to free atoms, and not to free molecules.", "An organic compound can lie far above the hull and still keep, since its bonds change only over high barriers.", "A label such as C1 counts that element's sites, in the structure's order.", "The formation energy is relative to graphite, H₂ molecules and N₂ molecules.", "Our list of phases has no other structure of this formula, so none was compared.", "In a crystal of molecules, the gap in r²SCAN+rVV10 was typically 35 to 45% narrower than by G₀W₀ in our tests."], "caution": "Some of these results are doubtful; see the notes after them.", "structure": {"cell": {"a": 3.784, "b": 7.747, "c": 9.302, "beta": 84.87}, "sites": [["C", "2e", 0.0952, 0.25, 0.1547], ["C", "2e", 0.2834, 0.25, 0.0169], ["C", "2e", 0.4316, 0.25, 0.8964], ["C", "2e", 0.6938, 0.25, 0.4098], ["C", "4f", 0.0134, 0.5974, 0.7738], ["H", "2e", 0.5562, 0.25, 0.789], ["H", "4f", 0.0578, 0.5264, 0.1773], ["H", "4f", 0.3799, 0.1349, 0.5701], ["N", "2e", 0.4883, 0.25, 0.5346], ["N", "4f", 0.2092, 0.5952, 0.6488]], "relaxed_in": "r²SCAN+rVV10", "before_relaxation": {"source": "a measured one from the Crystallography Open Database", "space_group": "P2_1/m", "cell": {"a": 4.34, "b": 7.707, "c": 8.634, "beta": 91.36}, "sites": [["C", "2e", 0.0705, 0.25, 0.1767], ["C", "2e", 0.2664, 0.25, 0.0464], ["C", "2e", 0.4237, 0.25, 0.9354], ["C", "2e", 0.6815, 0.25, 0.4155], ["C", "4f", 0.0374, 0.5973, 0.7574], ["H", "2e", 0.548, 0.25, 0.849], ["H", "4f", 0.0299, 0.5101, 0.2015], ["H", "4f", 0.405, 0.1442, 0.5622], ["N", "2e", 0.4918, 0.25, 0.5357], ["N", "4f", 0.2292, 0.5943, 0.6402]]}}, "values": {"formation_energy_eV_per_atom": 0.122, "energy_above_hull_meV_per_atom": 308, "cohesive_energy_eV_per_atom": 5.04, "band_gap_eV": 3.09, "gap_is_direct": false, "least_direct_gap_eV": 3.2, "density_g_per_cm3": 1.46, "volume_Å3_per_atom": 9.7, "magnetic_order": "none", "dimensions_of_bonding": 0, "is_polar": false, "nearest_neighbours_Å": {"H–N": 1.02, "C–H": 1.07, "C–C": 1.21, "C–N": 1.32}, "neighbours": {"C1": "3 C (2 at 1.40 and 1 at 1.41 Å)", "C2": "2 C at 1.21 and 1.41 Å (177° apart)", "C3": "1 H at 1.07 Å and 1 C at 1.21 Å", "C4": "3 N (1 at 1.34 and 2 at 1.35 Å)", "C5": "1 H at 1.08 Å, 1 N at 1.32 Å and 1 C at 1.40 Å (N–C–C 123°)", "H1 and H2": "1 C at 1.07 to 1.08 Å", "H3": "1 N at 1.02 Å, facing 1 N at 2.01 Å (N–H···N 175°)", "N1": "2 H at 1.02 Å (121° apart) and 1 C at 1.34 Å", "N2": "2 C at 1.32 and 1.35 Å (117° apart)"}, "lowest_mixture_of_other_formulas": [{"formula": "C3H6N6", "space_group": "P2_1/c", "share_of_atoms": 0.357, "formation_energy_eV_per_atom": -0.23}, {"formula": "C", "share_of_atoms": 0.357}, {"formula": "NH3", "space_group": "P2_13", "share_of_atoms": 0.286, "formation_energy_eV_per_atom": -0.365, "structure_is_from": "the Materials Project"}], "energy_above_that_mixture_meV_per_atom": 308}, "measured": ["The calculation began from the structure of COD 7226905 (CrystEngComm, 2017, doi:10.1039/C6CE02201D).", "Measured: volume 10.31 Å³/atom (120 K, diffraction)."], "notes_on_the_results": {"notes": ["DFT reaches this structure both by itself and after a learned potential has taken the relaxation's first steps. No distortion of lower symmetry was looked for, except any that an order of spins or orbitals brings, so the crystal may be unstable against one.", "Its volume ends 6% smaller and its cell's a ends 13% shorter than in the measured structure from which it began. The calculation leaves out thermal and zero-point expansion.", "The strongest bonds, judged by their lengths, form separate C₆H₅N₃ groups, and the shortest contact between those is H–N at 2.01 Å. Between atoms other than H it is N–N at 3.03 Å.", "No moments survive from a start with parallel spins.", "The band gap is indirect, from the zone-boundary point k = (0.5, 0, 0) to a point near k = (0.03, 0, −0.18). The least direct gap lies at the zone-boundary point k = (0.5, 0, 0). Here k is in the reciprocal axes of the conventional cell."]}, "run_times": {"relaxation_and_ground_state": ["The learned potential PET-MAD, first guess at the structure, which DFT may not use (28 atoms): 18 s on 4 vCPUs (AMD EPYC).", "r²SCAN+rVV10 single point, 2 runs (28 atoms, spin-polarised): 6 s (36 k-points) and 7 s (45 k-points) on 16 vCPUs (AMD EPYC).", "r²SCAN+rVV10 relaxation, 6 runs (28 atoms): from 4 s (24 k-points, 2 steps) to 21 s (36 k-points, 16 steps) on 16 vCPUs (AMD EPYC), summing to 71 s.", "r²SCAN+rVV10 single point with band energies, 2 runs (28 atoms, 45 k-points): 5 s (bands at 26 k-points) and 8 s (bands at 88 k-points) on 16 vCPUs (AMD EPYC).", "Together these used 27 vCPU-minutes."]}}